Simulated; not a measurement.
{"formula": "TiAsO4", "space_group": "Cm", "property": "refractive index and optical absorption", "method": {"name": "r²SCAN+U by independent particles, moved to HSE06's gap, without excitons, local fields, phonons or spin–orbit coupling", "program": "dft", "known_error": "In our tests on 54 crystals with direct gaps over 1.2 eV, it missed the refractive index measured below the gap by 3% on average, while Abbe numbers were about a quarter too high, and absorption near the edge was often only half the measured."}, "notes": ["The onsets share the error of HSE06's gap. In our tests on 35 oxides of early transition metals to which it gave over 4 eV, HSE06's gap was always wider than the measured one, mostly an edge of absorption, by 1.0 eV on average.", "Coordinates of k are in the reciprocal axes of the conventional cell.", "The remaining notes are on the crystal's structure and ground state.", "In our tests on oxides, the gap in r²SCAN with a U missed measured ones by 0.5 eV on average, and was about as often too wide as too narrow."], "structure": {"cell": {"a": 8.285, "b": 6.363, "c": 6.348, "beta": 110.56}, "sites": [["Ti", "2a", 0, 0, 0], ["Ti", "2a", 0.4617, 0, 0.175], ["As", "2a", 0.5403, 0, 0.7558], ["As", "2a", 0.9125, 0, 0.4255], ["O", "2a", 0.0339, 0, 0.699], ["O", "2a", 0.2392, 0, 0.1412], ["O", "2a", 0.7039, 0, 0.3878], ["O", "2a", 0.76, 0, 0.8801], ["O", "4b", 0.476, 0.3082, 0.2851], ["O", "4b", 0.4909, 0.1842, 0.9408]], "relaxed_in": "r²SCAN+U (U = 1.4 eV on Ti)", "starting_structure": "a calculated one from the Alexandria database"}, "values": {"refractive_index_at_long_wavelengths": 2.08, "electronic_permittivity": 4.31, "refractive_index_at_589_nm": 2.15, "refractive_index_at_589_nm_by_polarisation": {"along b": 2.05, "nearly perpendicular to the ab plane": 2.07, "at 6° from a": 2.32}, "birefringence_at_long_wavelengths": 0.238, "birefringence_at_589_nm": 0.278, "abbe_number": 19, "onset_of_direct_absorption_at_1_per_μm_eV": 4.19, "onset_above_band_gap_eV": 0.08, "onset_of_direct_absorption_at_10_per_μm_eV": 4.35, "direct_absorption_at_589_nm_per_μm": 0, "efficiency_of_an_ideal_solar_cell_0.5_μm_thick_by_direct_absorption_percent": 0.0}, "ground_state": {"method": "r²SCAN+U", "program": "dft", "energy_above_hull_meV_per_atom": 64, "magnetic_order": "none"}, "notes_on_the_results": {"notes": ["Every transition is moved up by 0.94 eV, which makes the least direct gap 4.18 eV, as in HSE06. The band gap in HSE06 is 4.12 eV, and without phonons nothing is absorbed between the two.", "The transition across r²SCAN+U's least direct gap, at the zone-boundary point k = (0, 0, 0.5), is weak: its Kane energy 2|p|²/m is 0.07 eV, as a mean over polarisations. That is summed over the 2 transitions within about 0.03 eV of the lowest. The first transition at that point whose mean Kane energy is 1 eV or more lies 1.07 eV higher.", "Some polarisation reaches 1 per μm at 4.18 eV, and at 4.27 eV all of them do, a spread of 0.09 eV. The first polarisation lies at 6° from a and the last nearly perpendicular to the ab plane, 80° apart.", "Up to 11 eV, the mean ε₂, smoothed by 0.1 eV, has peaks of 6.3 at 5.5 eV, 4.8 at 7.3 eV and 3.3 at 9.8 eV."]}, "run_times": {"this_property": ["HSE06 single point with band energies (12 atoms, 45 k-points, bands at 8 k-points): 17 s on 16 vCPUs (AMD EPYC).", "r²SCAN+U single point with independent-particle optics (12 atoms, 245 k-points, 96 bands, k·p interpolation between the k-points): 91 s on 4 vCPUs (AMD EPYC).", "r²SCAN+U single point with independent-particle optics (12 atoms, 245 k-points, 1 k-point for the optics, 29 empty bands): 49 s on 4 vCPUs (AMD EPYC).", "Together these used 14 vCPU-minutes."]}}